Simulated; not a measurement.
{"material": "amorphous Al₅₂Si₄₈ oxide", "nominal_atomic_percent": {"Al": 18.98, "O": 63.5, "Si": 17.52}, "how_its_cells_were_made": "The learned potential PET-MAD-S 1.6 cooled 6 melts of about 100 atoms (starting temperature 3800 to 4300 K) at 84 to 94 K/ps, with its pressure corrected to DFT's, to 45% of their starting temperature, and then to 300 K in a few ps. VASP, in r²SCAN+rVV10 without spin, then relaxed each glass's atoms and volume at 0 K. Springs kept the hot anions from pairing. So fast a quench leaves more disorder than a real glass has, and the composition may really crystallise or unmix.", "cell": "Number 3 of 6. One cell's values scatter about the glass's.", "atoms_in_the_cell": {"Al": 18, "O": 61, "Si": 17}, "structure": {"method": "A learned potential's quench, last relaxed in r²SCAN+rVV10 by our DFT code.", "cubic_cell_side_angstrom": 10.506, "positions_angstrom": {"Al": [[7.14, 1.32, 2.69], [0.37, 9.66, 1.27], [0.5, 9.58, 8.87], [10.38, 7.04, 6.57], [3.42, 5.36, 9.4], [8.31, 5.57, 3.05], [1.26, 4.21, 6.98], [3.69, 10.44, 8.29], [5.18, 7.3, 6.3], [2.91, 8.3, 0.16], [6.93, 1.31, 7.96], [7.85, 9.06, 1.48], [2.19, 6.89, 7.84], [3.38, 5.55, 5.44], [8.87, 5.12, 8.69], [10.08, 3.93, 1.02], [4.22, 2.6, 6.54], [4.76, 1.74, 3.96]], "O": [[5.63, 0.04, 8.44], [1.85, 0.23, 8.76], [8.28, 2.11, 3.63], [7.75, 1.0, 9.42], [3.26, 9.53, 6.87], [6.95, 4.84, 3.75], [1.04, 5.83, 6.16], [1.6, 2.75, 9.67], [3.28, 6.32, 3.91], [1.13, 2.45, 7.14], [3.02, 3.95, 6.14], [3.12, 7.1, 9.4], [1.24, 7.85, 3.62], [9.22, 2.56, 0.47], [9.48, 4.21, 2.71], [7.18, 8.76, 3.05], [8.08, 10.09, 5.28], [9.31, 6.78, 3.76], [0.73, 7.9, 7.92], [10.16, 10.3, 7.42], [5.27, 5.62, 5.59], [3.41, 2.07, 0.8], [9.98, 8.45, 5.5], [3.28, 4.59, 0.39], [3.48, 1.75, 7.99], [8.16, 8.89, 7.57], [1.18, 3.64, 1.49], [9.19, 8.1, 0.71], [1.99, 5.16, 8.35], [5.67, 2.34, 2.38], [5.92, 8.58, 5.39], [0.44, 2.03, 3.46], [9.82, 9.29, 2.74], [6.1, 0.41, 3.84], [3.22, 7.98, 1.81], [9.79, 4.07, 7.63], [1.73, 0.21, 4.82], [6.14, 7.22, 7.72], [9.78, 3.47, 5.25], [3.53, 9.0, 4.27], [1.24, 8.81, 10.45], [4.03, 9.49, 9.85], [5.33, 3.1, 5.06], [8.84, 6.44, 7.25], [7.76, 6.05, 1.48], [9.71, 5.35, 10.39], [5.75, 2.64, 7.7], [4.83, 4.88, 8.57], [7.48, 4.25, 6.21], [1.54, 0.13, 2.09], [8.05, 0.4, 1.44], [8.21, 1.84, 6.89], [10.03, 0.02, 10.36], [5.69, 3.09, 10.35], [5.52, 0.61, 0.62], [3.47, 6.91, 6.62], [7.47, 4.19, 8.93], [3.14, 1.83, 3.36], [7.99, 6.74, 9.4], [6.68, 8.91, 0.1], [4.17, 0.97, 5.54]], "Si": [[1.73, 1.05, 3.38], [5.0, 2.11, 0.89], [8.78, 3.3, 6.53], [6.3, 4.44, 5.12], [6.78, 9.49, 4.42], [8.7, 6.63, 0.36], [9.12, 9.63, 6.44], [8.81, 1.08, 0.09], [7.67, 7.42, 7.94], [9.65, 2.9, 3.75], [2.37, 3.29, 0.51], [10.19, 8.12, 3.79], [1.86, 1.83, 8.38], [2.86, 7.77, 3.37], [5.94, 3.79, 8.91], [5.63, 9.95, 10.02], [3.15, 10.14, 5.38]]}}, "density": {"method": "The volume that VASP's r²SCAN+rVV10 gave after the learned potential's quench.", "known_error": "It was 4% from the measured density (root mean square) in 45 oxide glasses and dense films.", "g_per_cm3": 2.78}, "thermal_conductivity": {"method": "Calculated by the harmonic theory of Allen and Feldman, in r²SCAN+rVV10 without spin, by our plane-wave PAW DFT code. That relaxed the cell's atoms again at its volume, to 0.003 eV/Å, and found its force constants by perturbation theory, at 500 eV and Γ. They were interpolated to 4×4×4 wavevectors, with the long-ranged forces of the Born charges. A mode's diffusivity sums its couplings to the others by the heat flux, and we gave that sum's delta function a Gaussian's standard deviation of 1.6 meV, which is four spacings of the lower half of the modes. The modes have Bose–Einstein statistics, and the structure is frozen at every temperature. Anharmonicity, the long free paths of sound waves, any electrons' heat and a film's interfaces are left out.", "known_error": "It usually reads low, and it failed its check on films. For about 55 bulk oxide glasses at room temperature, it gave a median 0.8 of the measured value, and 0.65 to 1.1 for eight in ten. About a quarter of those were measured as diffusivities, which we multiplied by our own heat capacities. For 19 oxide and nitride films the median was 0.8 too, but that range was 0.5 to 1.6, and it predicted the changes between one laboratory's films no better than assuming none. In–Zn and In–Ga–Zn oxides read 0.45 to 0.75, and no oxide of Hf or Zr could be checked. Other temperatures are nearly unchecked, and the cold values can be much lower still, as Si₃N₄'s was at 100 K.", "at_300_k_w_per_m_k": 1.1, "along_x_y_and_z_at_300_k_w_per_m_k": [1.11, 1.01, 1.19], "by_temperature_w_per_m_k": {"100 K": 0.485, "150 K": 0.716, "200 K": 0.886, "250 K": 1.01, "300 K": 1.1, "400 K": 1.23, "500 K": 1.3, "600 K": 1.35}}, "dielectric_response": {"method": "Perturbation theory in r²SCAN+rVV10 by our DFT code, on a shifted 2×2×2 mesh, with the ions' part from the harmonic modes at Γ. One soft mode can dominate that part in a cell.", "known_error": "These weren't themselves checked against measurements. In 356 oxide cells both constants were a median 2% above those of a method in VASP, whose static constant erred by about 25% against measured oxides. That one was 1.6 to 1.8 times too high for five of nine films with much La or Zr, and only 0.4 to 0.6 of the four highest measured constants, those of Nb₂O₅, SrTa₂O₆, LaLuO₃ and a bismuth borate.", "electronic_dielectric_constant": 2.54, "static_dielectric_constant": 6.62, "mean_born_charges_e": {"Al": 2.79, "O": -1.71, "Si": 3.19}}, "run_times": ["r²SCAN+rVV10 relaxation, perturbation theory with a field and Allen–Feldman sums in our DFT code (96 atoms): 239 s on 16 vCPUs (AMD EPYC)."]}